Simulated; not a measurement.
{"fragment": "CH2CCH", "formula": "C3H3", "face": "Ir(111)", "about": "Part of a network of reactions for the thermal atomic layer deposition of Ir on itself. The slab was cut from the crystal at rev-vdW-DF2's lattice (a = 3.859 Å), and is 11.1 Å thick, with its lowest 67% of atoms held. In rev-vdW-DF2's tests of this slab with Cl, CO and an adatom, a finer k-mesh than the energies' moved an energy of adsorption by up to 0.02 eV (1.0%), a wider cell (where the site was the same) by 0.05 eV (2.3%), and more held layers by 0.06 eV (2.9%), where the percentages are of those energies' mean size.", "method": "Plane-wave PAW DFT. rev-vdW-DF2 made the structures and vibrations, from starts that learned potentials proposed, and r²SCAN+rVV10, optB88-vdW and RPBE are single points on those structures. optB88-vdW is close kin to rev-vdW-DF2, so their agreement shows little, and RPBE has no dispersion, so it binds large fragments too weakly. A star marks what is adsorbed. Each fragment is alone in its cell on a clean face, where a film that grows is crowded and rough. Energies are electronic, with no zero-point energy unless they say so. The slab is Ir96, with its lowest 64 atoms held, in a cell of 1.03 nm² by 27.5 Å, with a dipole correction. Its k-mesh is 2×2 shifted for structures and 3×3 shifted for energies, which are extrapolated from a Gaussian smearing of 0.2 eV. Each energy had a search for lower electronic states. rev-vdW-DF2's also tested for a magnet, and the other methods have spin only where it found one. Free molecules and solids were relaxed in rev-vdW-DF2 too, in cells and meshes of their own, and each method has one cutoff for them and the slab. Atoms count as bonded within 1.22 times the sum of their covalent radii plus 0.1 Å, and hollows of different stacking aren't told apart. Wavenumbers are with the slab held still, so by the reduced mass the stretch of a bond to one of its atoms is too low, by up to about half where that atom is much the lighter.", "search": "The learned potential PET-MAD relaxed 112 starts, which were made by docking it at random sites. It then tried 64 changes to the lowest. Another learned potential relaxed 144 more starts. DFT relaxed 3 of the proposed structures.", "known_errors": ["Against 9 binding energies of H, O and small molecules on Ru, Rh and Ir, derived from measurements, the mean absolute error was 0.33 eV (29% of the mean size) in rev-vdW-DF2, 0.49 (43%) in r²SCAN+rVV10, 0.33 (29%) in optB88-vdW and 0.29 (25%) in RPBE. In rev-vdW-DF2, all of them were too strong. RPBE's error is mostly that of NH₃ and two alkanes, which it binds too weakly or not at all. In rev-vdW-DF2, 7 differences between them of over 0.2 eV (0.61 on average) were 25% off, and 100% had the right sign. So rev-vdW-DF2 missed our pass mark (0.2 eV and 25%, with differences under 50% off and 85% right in sign). Trends between faces are barely tested. No measured case had a halogen, a precursor or a large ligand, or was on Mo or a compound.", "A random 75 early fragments were searched again, about three times as hard and from another seed. In rev-vdW-DF2 that found a state over 0.1 eV lower (3% of a mean formation energy) in 6 of them, by at most 0.8 eV. The larger ones among them had had about 50 to 65 starts on PET-MAD, where later ones have 112."], "formation_energy_eV": {"reaction": "3 CH4(g) → CH2CCH* + 4.5 H2(g)", "rev-vdW-DF2": 2.39, "r²SCAN+rVV10": 2.59, "optB88-vdW": 2.5, "RPBE": 3.54, "range": "1.15 eV, 42% of their mean size (0.20 eV without RPBE)", "signs": "agree"}, "in_rev-vdW-DF2": {"bonded": "C to 2 Ir (×2); C to 1 Ir", "bonds_to_the_slab_Å": {"C1–Ir(s)": [2.08, 2.16], "C3–Ir(s)": [2.02, 2.22], "C4–Ir(s)": [2.17]}, "own_bonds_Å": {"C1–H2": 1.1, "C1–C3": 1.42, "C3–C4": 1.47, "C4–H5": 1.1, "C4–H6": 1.1}, "bader_charge_e": -0.32, "bader_charges_e": {"C1": -0.21, "H2": 0.09, "C3": -0.21, "C4": -0.08, "H5": 0.05, "H6": 0.04}, "work_function_eV": {"clean": 5.75, "with_it": 5.2}, "d_band_centre_of_the_bonded_atoms_when_clean_eV": -2.13, "largest_move_of_a_slab_atom_Å": 0.15, "wavenumbers_cm-1": "207 255 320 374 462 510 611 703 777 914 974 1014 1073 1301 1393 2964 3025 3036", "poses_and_their_eV_above_it_on_the_structures_mesh": [["C to 2 Ir (×2); C to 1 Ir", 0.0], ["C to 2 Ir (×2); C to 1 Ir", 0.27]], "structure_Å": "C1 0.00 0.00 1.70; H2 -0.57 -0.33 2.58; C3 0.69 1.24 1.59; C4 0.60 2.60 2.13; H5 1.51 2.96 2.62; H6 -0.31 2.82 2.71; Ir(s) 0.51 -1.28 0.15; Ir(s) -0.91 1.06 0.06; Ir(s) 1.96 1.05 0.03; Ir(s) 0.52 3.47 0.14"}, "run_times": ["a search for a fragment's poses with the learned potential PET-MAD (102 atoms): 481 s on 16 vCPUs (AMD EPYC).", "relaxations with a learned potential, and not DFT (102 atoms): 12 s on one shared H100.", "rev-vdW-DF2 relaxation of a slab, 4 runs (96 to 102 atoms): 58 to 232 s each on 16 vCPUs (AMD EPYC).", "rev-vdW-DF2 single point on a slab, with a search for lower electronic states, 3 runs (96 to 102 atoms): 30 to 605 s each on 16 vCPUs (AMD EPYC).", "r²SCAN+rVV10 single point on a slab, with a search for lower electronic states, 2 runs (96 to 102 atoms): 206 to 241 s each on 16 vCPUs (AMD EPYC).", "optB88-vdW single point on a slab, with a search for lower electronic states, 2 runs (96 to 102 atoms): 52 to 99 s each on 16 vCPUs (AMD EPYC).", "RPBE single point on a slab, with a search for lower electronic states, 2 runs (96 to 102 atoms): 39 to 79 s each on 16 vCPUs (AMD EPYC).", "rev-vdW-DF2 force constants of an adsorbate by finite differences in the DFT code (102 atoms): 1,030 s on 16 vCPUs (AMD EPYC)."]}